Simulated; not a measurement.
{"formula": "Mg5Au2In2", "space_group": "Cmce", "property": "optical response and colour of a metal", "method": {"name": "r²SCAN", "program": "dft", "known_error": "In our tests on 21 metals, its reflectance near 633 nm missed the measured one by 4 percentage points in the median, but by 19 to 28 in copper, TiN and AuAl₂, and in an earlier test by 38 in VN."}, "notes": ["The spectrum is that of independent particles, without local fields or spin–orbit coupling. The free electrons' damping isn't calculated, but taken as 0.1 eV. The transitions between bands are smeared by 0.1 eV, and their lifetimes, which would smooth peaks and dips, are left out.", "A reflectance is a flat surface's at normal incidence, and the colour is that of its mirror reflection in daylight. They and ε are means over polarisations. The film is free-standing and has that mean ε, and the sunlight is AM1.5G. The sphere is far smaller than the wavelength, and a value for a range is a mean over photon energy.", "r²SCAN puts the filled d bands of Au too high, so any transitions from them begin too low, in a true metal by some tenths of an eV.", "The lowest plasmon is taken as the first energy at which ε₁ rises through zero with an ε₂ under 2, or under 5 if that zero is sharp. The strongest peak of energy loss can lie far higher. Over 8 eV ε₁ often grazes zero, so the plasmon can be many eV wide, and another zero could have counted. Its energy hasn't been tested against measurement."], "structure": {"cell": {"a": 14.611, "b": 7.339, "c": 7.377}, "sites": [["Mg", "4a", 0, 0, 0], ["Mg", "16g", 0.118, 0.1613, 0.3361], ["Au", "8f", 0, 0.1384, 0.6382], ["In", "8d", 0.2152, 0, 0]], "relaxed_in": "r²SCAN", "starting_structure": "a calculated one from the Alexandria database"}, "values": {"unscreened_plasma_energy_of_free_electrons_eV": 5.58, "least_unscreened_plasma_energy_over_polarisations_eV": 5.16, "polarisation_of_plasmon_and_onset": "along a", "lowest_plasmon_eV": 10.13, "interband_onset_eV": null, "reflectance_percent": {"450 nm": 83, "550 nm": 83, "633 nm": 82, "650 nm": 82}, "permittivity_at_633_nm": {"ε1": -26, "ε2": 18}, "interband_ε2": {"0.5 eV": 128, "0.75 eV": 71, "1 eV": 57, "1.25 eV": 40, "1.5 eV": 27, "2 eV": 16, "3 eV": 4.8, "5 eV": 2.0}, "plasmonic_quality_−ε1/ε2_at_633_nm": 1.5, "colour_CIELAB": {"L*": 93, "a*": 0, "b*": 0, "C*": 0}, "sunlight_absorbed_by_an_opaque_piece_percent": 17, "daylight_through_a_10_nm_film_percent": 21, "width_of_hyperbolic_range_eV": 0.0, "absorption_of_a_small_sphere_in_water_um2_per_um3": {"400 to 700 nm": 8.8, "700 to 1350 nm": 2.0}, "mean_interband_ε2_from_800_to_2500_nm": 59}, "ground_state": {"method": "r²SCAN", "program": "dft", "energy_above_hull_meV_per_atom": 74, "magnetic_order": "none"}, "notes_on_the_results": {"notes": ["The free electrons' plasma energy is 5.58 eV (6.0 along a, 5.2 along b and 5.6 along c). The plasmon is given for light polarised along a, where the crystal conducts best. With the transitions between bands, the lowest plasmon lies at 10.13 eV, where that polarisation's ε₁ rises through zero and ε₂, with the free electrons' part, is 0.76.", "For light polarised along a, the ε₂ of the transitions between bands is already over 1 at 0.3 eV, the lowest energy that is looked at, so no onset is given. A clear window, in which it stays under 1 just above the plasmon, is looked for only where the plasmon lies under 5 eV.", "At 633 nm, depending on the polarisation, it reflects 83% along a, 81% along b and 82% along c, a contrast of 2 points.", "The absorption of a small sphere of it in water has no strong, clear peak between 0.5 and 5 eV, but rises to 250 μm² per μm³ by 5 eV. The sphere's plasmon needs ε₁ near −3.5 and a small ε₂."]}, "run_times": {"this_property": ["r²SCAN single point with independent-particle optics (18 atoms, 144 k-points, 36-point k-mesh for the optics, 230 bands, k·p interpolation between the k-points): 28 s on 16 vCPUs (AMD EPYC)."]}}